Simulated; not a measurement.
{"material": "A free film of cubic (fluorite, Fm-3m) CeO2 with (100) faces, 6 layers of cations thick, at its crystal's own lattice, with 1 × (HCl taken up) on each face of the cell", "series": ["A free film of cubic (fluorite, Fm-3m) CeO2 with (100) faces, 6 layers of cations thick, at its crystal's own lattice, with both faces ended alike. What changes is the ending."], "method": "Plane-wave PAW DFT in VASP 6.6.1, with static nuclei and a 600 eV cutoff, on a neutral periodic film of Ce12O24Cl2H2 with 14 Å of vacuum and a dipole correction. It was cut from the crystal's r²SCAN+rVV10 structure (indexed on a cell of 5.427, 5.427 and 5.427 Å at 90.0°, 90.0° and 90.0°), with a face of 5.427 × 5.427 Å at 90.0°. Energies are on a 2×2 k-mesh that is shifted off Γ. Levels are on a 2×2 one with Γ, which can miss a band's edge, and so are HSE06's energies, as differences from r²SCAN+rVV10's. One-shot HSE06 is HSE06's energy and levels on r²SCAN+rVV10's orbitals, without self-consistency. There is no vibrational energy, substrate or electrode. The learned potential PET-MAD, with an electrostatic term of ours, relaxed 580 arrangements of a face on 2 cuts of the crystal, with the inside held, and then 61 whole films. With its steps, r²SCAN+rVV10 relaxed 2 structures, and this is the lowest that keeps the phase. The others ended +0.11 eV from it. No larger cell was searched, and no other phase unless the film fell into it. Every atom was free, with no symmetry. The other functionals' values are single points on that structure and on its crystal's. By our own marks, a film keeps its phase if at most a twentieth of its middle layers' bonds break, as few are new, and as vectors they lie within 0.35 Å of the crystal's on average. A bond that moves by over 1.2 Å counts as broken.", "known_errors": ["We have no measured energy for this sort of ending.", "The crystals' ionisation energies in HSE06, one-shot or self-consistent, against 9 from photoemission on oxides and GaN: 7% off on average (our mark is 10%), and 3 are too large in size; the changes between them are 71% off (mark 50%), and 24 of 27 go the right way. This missed our marks.", "A search with twice the effort, from another seed, found a lower form, by over 0.02 J/m², in 3 of 34 films with an ending or moved ions that keep their phase. The largest gain was 0.09 J/m², or 8% of their mean surface energy.", "The records give the forms so found, but a film with no such start may have missed as much.", "With hydrogen on the faces, the levels depend on which of several nearly tied arrangements is lowest. In 33 of our first 94 watered films with several forms, those within 0.1 eV of each other differed by over 0.5 eV in the vacuum's step, and by up to 1.9 eV, or 30% of an ionisation energy.", "In PBEsol, Quantum ESPRESSO's energies for each area differ from VASP's by 1.1% on average, in 82 of our bare films.", "On average over the 20 of our bare CeO2 films that had both, one-shot HSE06 differs from self-consistent HSE06 by 1.1% in the energy for each area, -0.05 eV (-0.7%) in the ionisation energy and +1.02 eV (+32.1%) in the gap."], "thickness_at_the_crystal's_density_nm": 1.63, "r²SCAN+rVV10_phase": "Of the 48 bonds that its middle has as cut, it has broken 0, and it has made 0 new. As vectors they lie 0.04 Å from the crystal's. The coordination there is 8.0. So it keeps its phase.", "energies": {"about": "The film's energy over that of its crystal and the gases, for the area of its two faces, so it's their mean. The cell takes up 2 HCl, as free molecules at 0 K.", "surface_energy_J_per_m2": {"r²SCAN+rVV10": 0.709, "r²SCAN": 0.581, "PBEsol": 0.553, "LDA": 0.576, "one-shot HSE06": 0.504, "HSE06": 0.523, "spread_as_percent_of_the_main_value": 29}, "the_compound's_usual_phase": "cubic (fluorite, Fm-3m)", "the_film's_energy_over_that_phase's_crystal_and_the_gases_meV_per_cation": {"r²SCAN+rVV10": 217.4, "r²SCAN": 178.1, "PBEsol": 169.5, "LDA": 176.4, "one-shot HSE06": 154.5, "HSE06": 160.1}, "coverage": "3.40 × (HCl taken up) per nm²", "energy_of_the_change_from_the_bare_film_eV": {"for": "each (HCl taken up)", "r²SCAN+rVV10": -2.224, "r²SCAN": -2.007, "PBEsol": -1.995, "LDA": -2.457, "one-shot HSE06": -1.849, "HSE06": -1.856, "methods_agree_on_the_sign": "yes"}}, "r²SCAN+rVV10_stress": {"about": "The film's stress beyond its crystal's, as the mean of its two faces. It's positive where a face would shrink, and x is along the cell's first axis.", "surface_stress_N_per_m": {"xx": -1.79, "yy": -1.36, "xy": 0.0}}, "levels_eV": {"the_top's_vacuum_over_the_bottom's": {"r²SCAN+rVV10": 0.0, "r²SCAN": 0.0, "PBEsol": 0.0, "LDA": 0.0, "HSE06": 0.0}, "about_the_edges": "Against the vacuum beside each face. The film's own edges are its last filled and first empty levels, wherever in the film they lie. The crystal's edges are those of the bulk, placed by the mean potential at the middle layers' cations, so they leave out surface states and confinement.", "the_film's_own_edges": {"r²SCAN+rVV10": {"top": {"ionisation_energy": 7.82, "electron_affinity": 5.99}, "bottom": {"ionisation_energy": 7.82, "electron_affinity": 5.99}, "gap": 1.82}, "one-shot HSE06": {"top": {"ionisation_energy": 8.4, "electron_affinity": 4.27}, "bottom": {"ionisation_energy": 8.4, "electron_affinity": 4.27}, "gap": 4.13}, "HSE06": {"top": {"ionisation_energy": 8.49, "electron_affinity": 5.41}, "bottom": {"ionisation_energy": 8.49, "electron_affinity": 5.41}, "gap": 3.08}}, "the_crystal's_edges": {"r²SCAN+rVV10": {"top": {"ionisation_energy": 8.22, "electron_affinity": 6.03}, "bottom": {"ionisation_energy": 8.22, "electron_affinity": 6.03}, "gap": 2.19}, "one-shot HSE06": {"top": {"ionisation_energy": 8.77, "electron_affinity": 4.31}, "bottom": {"ionisation_energy": 8.77, "electron_affinity": 4.31}, "gap": 4.46}, "HSE06": {"top": {"ionisation_energy": 8.96, "electron_affinity": 5.46}, "bottom": {"ionisation_energy": 8.96, "electron_affinity": 5.46}, "gap": 3.51}}, "change_in_the_crystal's_ionisation_energy_from_the_bare_film_as_the_faces'_mean": {"r²SCAN+rVV10": 0.65, "one-shot HSE06": 0.64, "HSE06": 0.66, "methods_agree_on_the_sign": "yes"}}, "r²SCAN+rVV10_structure": {"about": "Coordinations are Hoppe's effective ones, with their weighted bond lengths. An anion's charge is Bader's, with its hydrogens'. A face's anions are those down to 1.2 Å under its outer layer of cations.", "space_group_within_0.05_A": "P2_1", "its_cut_leaves_two_like_faces": true, "the_crystal": {"coordination": 8.0, "bond_A": 2.35, "bader_charge_e": 2.38, "anions": ["8 O on 4 cations at 2.35 Å, -1.19 e"]}, "layers_of_cations_from_the_top": {"coordination": [6.5, 7.8, 8.0, 8.0, 7.8, 6.5], "bond_A": [2.322, 2.346, 2.349, 2.349, 2.346, 2.322], "bader_charge_e": [2.35, 2.38, 2.38, 2.38, 2.38, 2.35]}, "spacings_between_them_A": [2.693, 2.718, 2.713, 2.718, 2.693], "their_changes_from_the_crystal's_percent": [-0.8, 0.2, 0.0, 0.2, -0.8], "each_face's_anions_and_any_foreign_ones_inside": {"top": ["1 Cl on 2 cations at 2.84 Å, -0.66 e", "1 O on 2 cations at 2.08 Å, -1.01 e", "1 O on 4 cations at 2.40 Å, -1.21 e", "1 OH on 2 cations at 2.30 Å, -0.62 e"], "bottom": ["1 Cl on 2 cations at 2.84 Å, -0.66 e", "1 O on 2 cations at 2.08 Å, -1.01 e", "1 O on 4 cations at 2.40 Å, -1.21 e", "1 OH on 2 cations at 2.30 Å, -0.62 e"]}, "cell_A": [[5.427, 0.0, 0.0], [0.0, 5.427, 0.0], [0.0, 0.0, 31.6]], "fractional_positions": {"Cl": "0.3032 0.3016 0.7777; 0.8032 0.7053 0.2223", "H": "0.5948 0.5627 0.7711; 0.0950 0.4447 0.2289", "O": "0.6872 0.6740 0.7528; 0.8241 0.1696 0.7435; 0.2591 0.7488 0.6777; 0.2470 0.2491 0.6735; 0.7616 0.7563 0.6701; 0.7428 0.2585 0.6670; 0.2508 0.7543 0.5877; 0.2526 0.2541 0.5865; 0.7510 0.7535 0.5853; 0.7530 0.2532 0.5841; 0.2518 0.7534 0.5012; 0.2518 0.2534 0.5004; 0.7518 0.7537 0.4996; 0.7518 0.2538 0.4988; 0.2529 0.7540 0.4159; 0.2509 0.2536 0.4147; 0.7525 0.7530 0.4135; 0.7507 0.2528 0.4123; 0.2428 0.7487 0.3330; 0.2614 0.2509 0.3299; 0.7470 0.7584 0.3265; 0.7589 0.2587 0.3222; 0.3241 0.8378 0.2564; 0.1875 0.3333 0.2472", "Ce": "0.5298 0.0030 0.7143; 0.9839 0.4784 0.7140; 0.0057 0.0019 0.6289; 0.4979 0.5062 0.6289; 0.9996 0.5025 0.5429; 0.5041 0.0049 0.5429; 0.0041 0.0023 0.4571; 0.4996 0.5046 0.4571; 0.9978 0.5011 0.3711; 0.5055 0.0053 0.3710; 0.4839 0.5289 0.2860; 0.0298 0.0043 0.2857"}}, "run_times": ["a crystal's r²SCAN+rVV10 relaxation in VASP, with steps from PET-MAD (12 atoms): 352 s on 16 vCPUs (AMD EPYC).", "a search of the faces with the learned potential PET-MAD, 6 runs (36 to 40 atoms): 170 to 826 s each on 16 vCPUs (AMD EPYC, Intel Xeon).", "a film's r²SCAN+rVV10 relaxation in VASP, with steps from PET-MAD, 6 runs (36 to 40 atoms): 926 to 2,152 s each on 16 vCPUs (AMD EPYC, Intel Xeon).", "relaxations with the learned potential PET-MAD, 3 runs (36 to 40 atoms): 37 to 40 s each on 8 vCPUs (AMD EPYC, Intel Xeon).", "a film's single points in VASP, in r²SCAN+rVV10, r²SCAN, PBEsol and the LDA, with Bader's charges by critic2, 2 runs (36 to 40 atoms): 908 to 1,147 s each on 16 vCPUs (AMD EPYC).", "a film's one-shot HSE06 single point in VASP, after one in r²SCAN+rVV10, 2 runs (36 to 40 atoms): 349 to 464 s each on 16 vCPUs (Intel Xeon).", "a film's HSE06 single point in VASP, after one in r²SCAN+rVV10, 2 runs (36 to 40 atoms): 1,993 to 4,876 s each on 32 vCPUs (AMD EPYC).", "a crystal's single points in VASP, in r²SCAN+rVV10, r²SCAN, PBEsol and the LDA, with Bader's charges by critic2 (12 atoms): 243 s on 8 vCPUs (AMD EPYC).", "a crystal's one-shot HSE06 single point in VASP, after one in r²SCAN+rVV10, 2 runs (12 atoms): 156 to 158 s each on 8 vCPUs (AMD EPYC).", "a crystal's HSE06 single point in VASP, after one in r²SCAN+rVV10 (12 atoms): 1,001 s on 16 vCPUs (AMD EPYC).", "a crystal's single points in VASP, in r²SCAN+rVV10, r²SCAN, PBEsol and the LDA, with Bader's charges by critic2 (12 atoms): 230 s on 16 vCPUs (AMD EPYC).", "a crystal's HSE06 single point in VASP, after one in r²SCAN+rVV10 (12 atoms): 1,043 s on 32 vCPUs (AMD EPYC).", "a molecule's r²SCAN+rVV10 relaxation in VASP, and its single points in the other functionals (2 atoms): 239 s on 16 vCPUs (AMD EPYC)."]}